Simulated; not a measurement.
{"formula": "SrIrPdIn2", "space_group": "P4/nmm", "property": "orbital make-up of the electronic states", "method": {"name": "r²SCAN, with Löwdin's projections of the states", "program": "our DFT code", "known_error": "In our tests on 61 crystals, our DFT code and VASP agreed within 0.05 eV on a centre and 1 point on a share nine times in ten, but another choice of orbitals often changes a share by 10 to 60% of itself, and typically moves a centre by 0.1 eV, or by 0.3 for an early metal's d and 0.7 for a metal's p."}, "notes": ["Our DFT code projects the states on free atoms' orbitals, made orthogonal by Löwdin's method, and our own script averages over energy, so counts and shares are approximate.", "A shell's centre is the mean energy of the middle 80% of its filled states, over all its element's atoms, and its marks are the means around their 10% and 90% points. Its count includes its share of the bonds, so a formally empty shell has one too.", "Energies are from the Fermi level, and states are counted down to −12 eV, or −17 for In 5s and In 5p. A shell may have gaps between its marks, so its centre is a mean and needn't be a level. Weight in a distant band can pull a mark far out, and the centre too.", "Densities of states are of both spins, and are converged to about 5%, except beside narrow peaks and in dips. Those at the Fermi level are averaged over about 0.1 eV, so beside a steep edge they take in its tail.", "The rest of the states lies in shells that aren't named, such as most elements' outer s, or in no orbital, as between the atoms. Most metals' empty p shells aren't projected on, so their neighbours' counts and shares take in part of that weight.", "The empty d shell of Sr is projected on for the shares, and not for the counts.", "The d shell of Sr is wide enough to take in part of the neighbours' states, so its weight at the Fermi level can be too high.", "These states are calculated without spin–orbit coupling, which would split In 5p and Ir 5d."], "structure": {"origin_choice": 2, "cell": {"a": 4.579, "c": 10.936}, "sites": [["Sr", "2c", 0.25, 0.25, 0.249], ["Ir", "2c", 0.25, 0.25, 0.6336], ["Pd", "2a", 0.75, 0.25, 0], ["In", "2b", 0.75, 0.25, 0.5], ["In", "2c", 0.25, 0.25, 0.8739]], "relaxed_in": "r²SCAN", "starting_structure": "a calculated one from the Open Quantum Materials Database"}, "values": {"filled_shells": {"Ir 5d": {"electrons_per_atom": 8.4, "centre_eV": -2.04, "lower_mark_eV": -3.5, "upper_mark_eV": -1.1}, "Pd 4d": {"electrons_per_atom": 9.4, "centre_eV": -2.99, "lower_mark_eV": -4.1, "upper_mark_eV": -2.1}, "In 5s": {"electrons_per_atom": 1.3, "centre_eV": -5.88, "lower_mark_eV": -7.8, "upper_mark_eV": -1.9}, "In 5p": {"electrons_per_atom": 2.1, "centre_eV": -2.83, "lower_mark_eV": -5.7, "upper_mark_eV": -0.5}}, "states_at_the_fermi_level_per_eV_per_atom": 0.49, "mean_states_per_eV_per_atom_in_ranges_from_the_fermi_level": {"−1.5 to 0 eV": 0.46, "−0.3 to 0 eV": 0.5, "0 to 0.3 eV": 0.5, "0 to 1.5 eV": 0.5}, "shares_at_the_fermi_level_percent": {"In 5p": 39, "Ir 5d": 22, "Sr 4d": 13, "Pd 4d": 10, "In 5s": 6, "the rest": 10}, "states_at_the_fermi_level_per_eV_per_atom_of_its_element": {"Sr 4d": 0.32, "Ir 5d": 0.54, "Pd 4d": 0.25, "In 5s": 0.073, "In 5p": 0.47}}, "ground_state": {"method": "r²SCAN", "program": "our DFT code", "energy_above_hull_meV_per_atom": 39, "magnetic_order": "none"}, "notes_on_the_results": {"notes": ["Within 1.5 eV of the Fermi level the density of states, per eV and atom and averaged over about 0.1 eV, is highest (1.05) at the lower end of that range. Within 1.5 eV of the Fermi level it is lowest (0.27) at −0.70 eV."]}, "run_times": {"this_property": ["Our DFT code, r²SCAN single point with density of states, 2 runs (10 atoms, 256 k-points, 1,176-point k-mesh for the density of states): 23 to 26 s each on 16 vCPUs (AMD EPYC).", "Of these, the runs added for the analysis of the shells (methods run: r²SCAN) used 6.1 vCPU-minutes.", "Of these, the runs added for the analysis of the Fermi level (methods run: r²SCAN) used 6.9 vCPU-minutes.", "A calculation may also rest on runs that weren't added for it."]}}